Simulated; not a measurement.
{"formula": "TaW3", "space_group": "Fm-3m", "property": "thermal expansion", "method": {"name": "the quasi-harmonic approximation to first order (Grüneisen's relation), by finite displacements in r²SCAN", "program": "The DFT code for the forces and stresses, with our own scripts for the phonons and their sums", "known_error": "In our test of r²SCAN on 24 metals, mostly elements, the mean coefficient near 300 K was typically 10% from the measured one, and nine in ten were within 27%."}, "notes": ["The phonons are frozen waves at 3 special wavevectors, in supercells of up to 16 atoms, with the crystal pulled and pushed by up to 0.8%.", "The modes and the stiffness are kept as at 0 K, so above 300 K a real crystal's coefficient usually rises further than these do.", "The full quasi-harmonic approximation, which lets the crystal soften as it swells and here, as a simplification, takes each frequency as a straight line in the strain, is no surer than the first order.", "In our test, a finer set of wavevectors typically moved the Grüneisen parameter of a group of modes by under 0.1, but by up to 0.4, and its mean frequency by up to 6%.", "The listed modes are at the volume of 0 K, and their Grüneisen parameters are for pressure from all sides. A single mode's is less sure than a group's, above all at a low frequency.", "Left out are defects, melting and other changes of phase, and any anharmonicity beyond the modes' shift with strain.", "A mean coefficient is over the directions, and at one temperature unless a range is named. The bulk moduli are Reuss's bound. Those at 0 and 300 K are the static lattice's at those temperatures' volumes, so they have only the softening that comes from swelling. The modes are grouped by frequency, and their Grüneisen parameters are weighted by heat capacity. Those, the thermal pressures and any compliances are at the volume of 0 K with zero-point motion, and the mean coefficient is the thermal pressure over three times the modulus there.", "Wavevectors q are in the reciprocal axes of the conventional cell.", "The values leave out spin–orbit coupling."], "structure": {"cell": {"a": 6.39}, "sites": [["Ta", "4a", 0, 0, 0], ["W", "4b", 0.5, 0.5, 0.5], ["W", "8c", 0.25, 0.25, 0.25]], "relaxed_in": "r²SCAN", "starting_structure": "an ordered model of a disordered alloy, made by putting other elements into a structure from the Materials Project or the Crystallography Open Database and relaxing it with the learned potential PET-OMat"}, "values": {"mean_linear_expansion_at_300_K_1e-6_per_K": 4.6, "mean_linear_expansion_by_temperature_1e-6_per_K": {"100 K": 3.1, "200 K": 4.3, "300 K": 4.6, "400 K": 4.7, "500 K": 4.7, "700 K": 4.8, "1000 K": 4.9, "1300 K": 4.9}, "mean_linear_expansion_from_300_to_1000_K_1e-6_per_K": 4.8, "fully_quasi_harmonic_expansion_at_300_K_1e-6_per_K": 4.7, "mean_gruneisen_parameter_at_300_K": 1.62, "mean_frequency_by_third_of_the_modes_cm-1": {"lowest": 122, "middle": 161, "highest": 200}, "gruneisen_parameter_by_third_of_the_modes": {"lowest": 1.4, "middle": 1.6, "highest": 1.9}, "part_of_mean_expansion_by_third_of_the_modes_1e-6_per_K": {"lowest": 1.4, "middle": 1.5, "highest": 1.7}, "thermal_pressure_at_300_K_MPa_per_K": 3.9, "zero_point_swelling_percent_of_volume": 0.17, "volume_at_300_K_Å3_per_atom": 16.38, "density_at_300_K_g_per_cm3": 18.56, "static_bulk_modulus_GPa": 290, "bulk_modulus_at_0_K_GPa": 289, "bulk_modulus_at_300_K_GPa": 286, "heat_capacity_at_constant_pressure_at_300_K_J_per_K_mol_atoms": 24.1, "specific_heat_at_300_K_J_per_g_K": 0.132, "electrons_part_of_heat_capacity_J_per_K_mol_atoms": 0.3, "calculated_wavevectors": [{"at": "q = (1/2, 0, 0)", "percent_of_zone": 25.0, "modes_as_cm-1_and_gruneisen_parameter": [[66, 1.7], [66, 1.7], [128, 1.5], [159, 1.2], [159, 1.2], [170, 1.76], [173, 1.71], [173, 1.9], [173, 1.9], [206, 2.01], [206, 2.01], [210, 1.58]]}, {"at": "q = (1/2, 1/2, 0)", "percent_of_zone": 50.0, "modes_as_cm-1_and_gruneisen_parameter": [[95, 1.7], [103, 1.1], [148, 1.2], [150, 1.2], [159, 1.7], [160, 1.8], [162, 1.6], [167, 1.9], [180, 1.38], [197, 1.99], [198, 2.03], [208, 1.94]]}, {"at": "W", "percent_of_zone": 25.0, "modes_as_cm-1_and_gruneisen_parameter": [[136, 1.7], [136, 1.7], [138, 1.7], [145, 1.2], [147, 1.2], [149, 1.5], [151, 1.2], [151, 1.2], [201, 1.95], [210, 1.84], [210, 1.84], [211, 1.8]]}]}, "ground_state": {"method": "r²SCAN", "program": "dft", "energy_above_hull_meV_per_atom": 6, "magnetic_order": "none"}, "notes_on_the_results": {"notes": ["The wavevectors were chosen by the learned potentials PET-OMAD and PET-MAD, which give 5.1 and 6.1 × 10⁻⁶/K for the mean coefficient, on structures that the potentials relaxed and DFT didn't. In our tests such a set typically missed a denser one's mean coefficient by 1%, and one time in ten by 4%.", "No mode at these wavevectors has a negative Grüneisen parameter.", "In DFT the crystal has no imaginary mode at the wavevectors that were calculated for these numbers, near the volume that zero-point motion gives it. The electrons are smeared by 0.25 eV, which can hide an instability that comes from states near the Fermi level. The crystal is stable throughout the zone in the learned potentials PET-OMAD, PET-MAD and PET-OMat, on structures that the potentials relaxed and DFT didn't.", "A separate calculation of its harmonic spectrum, by frozen waves, found no imaginary mode at its own wavevectors."]}, "run_times": {"this_property": ["The learned potential PET-OMAD, relaxation, and quasi-harmonic phonons in supercells (4-atom unit cell): 33 s on 4 vCPUs (Intel Xeon).", "The learned potential PET-MAD, relaxation, and quasi-harmonic phonons in supercells (4-atom unit cell): 45 s on 4 vCPUs (Intel Xeon).", "The learned potential PET-OMat, relaxation, and quasi-harmonic phonons in supercells (4-atom unit cell): 32 s on 4 vCPUs (Intel Xeon).", "r²SCAN single point, 6 runs (4 atoms, 13×13×13 k-mesh): 8 to 13 s each on 4 vCPUs, summing to 66 s.", "r²SCAN single point, 10 runs (16 atoms): from 19 s (112 k-points) to 29 s (150 k-points) on 16 vCPUs (AMD EPYC), summing to 3.7 min.", "Together these used 71 vCPU-minutes."]}}